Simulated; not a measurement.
{"formula": "YAl2", "space_group": "Fd-3m", "property": "surface energy and work function", "of": {"face": "(1 1 1)", "terminations": ["3 Al, with Y at 1.70 Å beneath it as cut", "Y, with Al at 0.57 Å beneath it as cut"]}, "method": {"name": "r²SCAN on a slab", "program": "dft", "known_error": "In our r²SCAN tests, work functions were 0.2 eV too low on average and up to 0.7 (37 faces of 16 crystals), and five elements' mean surface energies within 21% of measurement; compounds' are untested."}, "notes": ["The surface stress is rough: in our test on one face of a metal, it went from 0.8 to 1.9 N/m with the mesh and the thickness.", "The cut breaks 33.7 Y–Al (3.26 Å), 11.2 Al–Al (2.78 Å) and 3.7 Y–Y (3.40 Å) bonds per nm², for the two new faces together.", "The slab's two sides differ, so its energy and stress are their means, and any pair of numbers is in the order of the terminations.", "The slab is bare and stoichiometric. A learned potential (PET-OMat) chose its cut and starting positions, from which r²SCAN relaxed it, with its middle held. A reconstruction may have been missed, and no other thickness was tried."], "caution": "The crystal's structure or ground state is in some doubt; see the notes after the results.", "structure": {"origin_choice": 2, "cell": {"a": 7.855}, "sites": [["Y", "8a", 0.125, 0.125, 0.125], ["Al", "16d", 0.5, 0.5, 0.5]], "relaxed_in": "r²SCAN", "starting_structure": "a calculated one from the Materials Project", "slab": {"atoms": 18, "thickness_A": 13.6, "surface_cell": {"a": 5.55, "b": 5.55, "gamma": 120.0}}}, "values": {"mean_surface_energy_J_per_m2": 1.39, "work_function_eV": [4.43, 3.23], "mean_tensile_surface_stress_averaged_over_directions_N_per_m": 1.3, "outer_atoms_move_out_from_slab_middle_A": [{"Al": -0.07}, {"Y": -0.06}]}, "ground_state": {"method": "r²SCAN", "program": "dft", "energy_above_hull_meV_per_atom": 0, "magnetic_order": "none"}, "notes_on_the_results": {"notes": ["Another cut of this face gives 1.46 J/m², as the mean of its two sides.", "The remaining notes are on the crystal's structure and ground state.", "Learned potentials relaxed some other structures of this formula and put them higher, and DFT didn't calculate them, so one may still be lower."]}, "run_times": {"this_property": ["The learned potential PET-OMat, first guess at the structure, which DFT may not use (6 atoms): 8 s on 4 vCPUs (AMD EPYC).", "The learned potential PET-OMat, screening and relaxations of candidate slabs, 3 runs (at most 112 atoms): from 28 s (1 face) to 2.0 min (7 faces) on 16 vCPUs, summing to 3.1 min.", "r²SCAN relaxation in a fixed cell, 2 runs (cell with vacuum, 4 steps): 36 s (18 atoms, 49 k-points) and 73 s (48 atoms, 25 k-points) on 4 vCPUs.", "r²SCAN relaxation in a fixed cell, 5 runs (cell with vacuum): from 21 s (24 atoms, 49 k-points, 4 steps) to 42 s (30 atoms, 35 k-points, 4 steps) on 16 vCPUs (AMD EPYC), summing to 2.8 min.", "r²SCAN single point, 6 runs: from 19 s (6 atoms, 1,500 k-points) to 65 s (18 atoms, 100 k-points, cell with vacuum) on 4 vCPUs, summing to 3.8 min.", "r²SCAN single point (36 atoms, 60 k-points, cell with vacuum): 4 s on one H100 GPU.", "r²SCAN single point, 6 runs: from 27 s (30 atoms, 70 k-points, cell with vacuum) to 60 s (48 atoms, 50 k-points, cell with vacuum) on 16 vCPUs (AMD EPYC), summing to 3.9 min.", "Together these used 3.0 vCPU-hours and 4 s of an H100.", "These runs were for 7 cuts of its faces together."]}}